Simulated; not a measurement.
{"formula": "La2Pd4SnSb3", "space_group": "P-4m2", "property": "Mössbauer parameters", "of": {"nucleus": "121Sb"}, "method": {"name": "r²SCAN", "program": "dft", "known_error": "In our tests its isomer shifts missed 16 measured ones by 0.5 mm/s on average, and its quadrupole couplings missed 83 measured ones of various elements, three of them Sb's, by 10% in the median."}, "notes": ["The parameters are for atoms at rest. Velocities are for the γ ray of 37.13 keV. The coupling is eQVzz, for the ground level's tabulated quadrupole moment Q of −543 mb (Stone, IAEA, INDC(NDS)-0833, 2021). A site's number counts its element's sites in the structure's order.", "The isomer shift is against InSb, from the density at the nucleus by a straight line that is fitted to the measured shifts of 16 sites. In our tests that line put InSb itself at +0.47 mm/s, and not at zero. How well it ranks similar crystals hasn't been tested.", "Spin–orbit coupling is left out, which can move the gradients at and beside Sn and Sb. In our tests it moved some heavy elements' by next to nothing, and Bi's in Bi₂Se₃ by over half."], "values": {"sites": {"Sb1": {"isomer_shift_mm_per_s": 0.27, "quadrupole_coupling_mm_per_s": 7.29, "Vzz_1e21_V_per_m2": -16.6, "asymmetry": 0, "Vzz_axis": "along c"}, "Sb2": {"isomer_shift_mm_per_s": 1.82, "quadrupole_coupling_mm_per_s": -1.4, "Vzz_1e21_V_per_m2": 3.19, "asymmetry": 0.4, "Vzz_axis": "along c (towards a neighbouring Pd)"}}, "mean_isomer_shift_mm_per_s": 1.3}, "structure": {"cell": {"a": 4.6, "c": 10.788}, "sites": [["La", "2g", 0, 0.5, 0.2396], ["Pd", "1a", 0, 0, 0], ["Pd", "1b", 0.5, 0.5, 0], ["Pd", "2g", 0, 0.5, 0.6294], ["Sn", "1c", 0.5, 0.5, 0.5], ["Sb", "1d", 0, 0, 0.5], ["Sb", "2g", 0, 0.5, 0.8707]], "relaxed_in": "r²SCAN", "starting_structure": "a calculated one from the Alexandria database"}, "ground_state": {"method": "r²SCAN", "program": "dft", "energy_above_hull_meV_per_atom": 6, "magnetic_order": "none"}, "notes_on_the_results": {"notes": ["By Löwdin's projections, Sb1's valence shell holds 1.59 s and 3.44 p electrons, of which the p orbital along the axis of Vzz holds 1.29 electrons, and the two across it 1.07 each on average; Sb2's valence shell holds 1.52 s and 3.62 p electrons, of which the p orbital along the axis of Vzz holds 1.18 electrons, and the two across it 1.22 each on average. These counts move charge from anions to cations, so they compare only between sites with like neighbours, and to about 0.03 electron. In our tests such counts followed large changes of a gradient, but not always those of about 10%. In a few test crystals an s electron was worth about −19 mm/s of shift, and a p electron +1."]}, "run_times": {"this_property": ["r²SCAN single point with electric field gradients (10 atoms, 1,690 k-points): 36 s on 16 vCPUs (AMD EPYC).", "r²SCAN single point with electric field gradients (10 atoms, 784 k-points): 59 s on 4 vCPUs (AMD EPYC).", "r²SCAN single point (10 atoms, 384 k-points): 42 s on 4 vCPUs (AMD EPYC).", "Together these used 16 vCPU-minutes."]}}